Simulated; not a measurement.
{"formula": "In3SiF7", "space_group": "Cm", "property": "lattice thermal conductivity", "of": {"temperature_K": 300}, "method": {"name": "harmonic phonons by finite displacements in r²SCAN+rVV10", "program": "Our DFT code for the forces and phonopy 4.13 for the interpolation, with our own scripts for the force constants and sums", "known_error": "In our tests of r²SCAN, 11 of 136 crystals with a measured structure had an imaginary mode, and in 7 crystals whose lowest mode was at 20i to 73i cm⁻¹, VASP's lay within 9 cm⁻¹ of it."}, "notes": ["The remaining notes are on the crystal's structure and ground state.", "The gap of a halide in r²SCAN+rVV10 is typically 25 to 35% too narrow, by our tests."], "caution": "Some of these results are doubtful; see the notes after them.", "values": {"conductivity_W_per_m_K": null}, "structure": {"cell": {"a": 7.763, "b": 7.684, "c": 6.874, "beta": 116.73}, "sites": [["In", "2a", 0, 0, 0], ["In", "4b", 0.0281, 0.2422, 0.5516], ["Si", "2a", 0.5291, 0, 0.1073], ["F", "2a", 0.0543, 0, 0.3566], ["F", "2a", 0.3946, 0, 0.2496], ["F", "2a", 0.6687, 0, 0.9796], ["F", "4b", 0.1719, 0.3427, 0.2835], ["F", "4b", 0.3864, 0.1563, 0.9444]], "relaxed_in": "r²SCAN+rVV10", "starting_structure": "a calculated one from the Alexandria database"}, "ground_state": {"method": "r²SCAN+rVV10", "program": "our DFT code", "energy_above_hull_meV_per_atom": 32, "magnetic_order": "none"}, "notes_on_the_results": {"notes": ["No conductivity was calculated, since the Boltzmann equation needs every phonon to be real.", "There are imaginary modes at 6 of the 6 wavevectors that were calculated. The lowest calculated mode is 56i cm⁻¹ at Γ. It has 90% of its kinetic energy on F and 10% on In. F moves furthest. So the crystal would distort at 0 K, unless zero-point motion prevents it. Heat can make such a structure stable, which harmonic phonons can't show."]}, "run_times": {"this_property": ["Our DFT code, r²SCAN+rVV10 single point (11 atoms, 128 k-points): 25 s on 4 vCPUs (AMD EPYC).", "Our DFT code, r²SCAN+rVV10 single point, 161 runs: from 6 s (11 atoms, 128 k-points) to 22 s (22 atoms, 64 k-points) on 16 vCPUs, summing to 36 min.", "Our DFT code, r²SCAN DFPT permittivity and Born charges with their ground state (11 atoms, 100 k-points, further k-points of its own for the field's response): 39 s on 16 vCPUs (AMD EPYC).", "phonopy, phonon spectrum and thermal properties from given force constants (11 atoms): 3 s on 4 vCPUs (AMD EPYC).", "phonopy, phonon density of states from given force constants (11 atoms): 2 s on 4 vCPUs (AMD EPYC).", "Together these used 9.7 vCPU-hours."]}}